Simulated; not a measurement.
{"formula": "AgHg2AlTe4", "space_group": "I-42m", "property": "band gap under pressure", "method": {"name": "r²SCAN+rVV10, from cells of slightly less and more volume with the shape and atoms relaxed, at 0 K", "program": "dft", "known_error": "In our tests of r²SCAN on nine mostly stiff crystals without moments, the gap's dE/d ln V was on average 1.0 eV from the measured one and its dE/dP 7 meV per GPa, though a soft crystal's error per GPa can be many times that."}, "notes": ["The remaining notes are on the crystal's structure and ground state.", "The ground state's two gaps alone don't show whether spin–orbit coupling has inverted the bands.", "r²SCAN+rVV10 puts Cu's and Ag's filled d levels too high, so such a compound's gap is typically 0.6 to 1.1 eV too narrow, and can close.", "With spin–orbit coupling a gap in r²SCAN+rVV10 is usually too narrow, unless the bands are inverted, so it needn't be nearer the real one than the gap without."], "caution": "Some of these results are doubtful; see the notes after them.", "values": {"gap_slope_with_pressure_meV_per_GPa": 69.9, "gap_slope_with_log_volume_eV": -3.24, "least_direct_gap_slope_with_log_volume_eV": -3.24, "hydrostatic_bulk_modulus_GPa": 46.3}, "structure": {"cell": {"a": 6.434, "c": 12.532}, "sites": [["Ag", "2a", 0, 0, 0], ["Hg", "4d", 0, 0.5, 0.25], ["Al", "2b", 0, 0, 0.5], ["Te", "8i", 0.2401, 0.2401, 0.3833]], "relaxed_in": "r²SCAN+rVV10", "starting_structure": "a calculated one from the Alexandria database"}, "ground_state": {"method": "r²SCAN+rVV10", "program": "dft", "energy_above_hull_meV_per_atom": 2, "band_gap_eV": 0.54, "band_gap_with_spin_orbit_eV": 0.33, "magnetic_order": "none"}, "notes_on_the_results": {"notes": ["With 2% less and more volume (steps of 0.02 in ln V), and the shape and atoms relaxed, the pressure changes by +0.97 and −0.88 GPa, which is a bulk modulus of 46.3 GPa. Each 1% of volume changes a by 0.32% and c by 0.36%.", "The r²SCAN+rVV10 gap changes by +66 meV when squeezed and by −64 meV when stretched, so dE/d ln V is −3.24 eV and dE/dP is 69.9 meV per GPa.", "The gap stays direct, so the least direct gap has nearly the same slope.", "Spin–orbit coupling may invert the bands, and these values, which leave it out, could then be far off."]}, "run_times": {"this_property": ["r²SCAN+rVV10 relaxation in a fixed cell, 5 runs (8 atoms, 147 k-points): from 9 s (1 step) to 37 s (3 steps) on 16 vCPUs, summing to 2.1 min.", "r²SCAN+rVV10 single point with band energies, 3 runs (8 atoms, 5×5×5 k-mesh, bands at 31 k-points): 18 to 19 s each on 4 vCPUs (AMD EPYC), summing to 56 s.", "Together these used 38 vCPU-minutes."]}}